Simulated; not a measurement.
{"formula": "BaMg4Sn3", "space_group": "P4/mmm", "property": "orbital make-up of the electronic states", "method": {"name": "r²SCAN, with Löwdin's projections of the states", "program": "our DFT code", "known_error": "In our tests on 61 crystals, our DFT code and VASP agreed within 0.05 eV on a centre and 1 point on a share nine times in ten, but another choice of orbitals often changes a share by 10 to 60% of itself, and typically moves a centre by 0.1 eV, or by 0.3 for an early metal's d and 0.7 for a metal's p."}, "notes": ["Our DFT code projects the states on free atoms' orbitals, made orthogonal by Löwdin's method, and our own script averages over energy, so counts and shares are approximate.", "A shell's centre is the mean energy of the middle 80% of its filled states, over all its element's atoms, and its marks are the means around their 10% and 90% points. Its count includes its share of the bonds, so a formally empty shell has one too.", "Energies are from the Fermi level, and states are counted down to −17 eV. A shell may have gaps between its marks, so its centre is a mean and needn't be a level. Weight in a distant band can pull a mark far out, and the centre too.", "Densities of states are of both spins, and are converged to about 5%, except beside narrow peaks and in dips. Those at the Fermi level are averaged over about 0.1 eV, so beside a steep edge they take in its tail.", "The rest of the states lies in shells that aren't named, such as most elements' outer s, or in no orbital, as between the atoms. Most metals' empty p shells aren't projected on, so their neighbours' counts and shares take in part of that weight.", "The empty d shell of Ba is projected on for the shares, and not for the counts.", "The d shell of Ba is wide enough to take in part of the neighbours' states, so its weight at the Fermi level can be too high.", "These states are calculated without spin–orbit coupling, which would split Ba 5p and Sn 5p."], "values": {"filled_shells": {"Ba 5p": {"electrons_per_atom": 6.0, "centre_eV": -14.23, "lower_mark_eV": -14.3, "upper_mark_eV": -14.1}, "Sn 5s": {"electrons_per_atom": 1.7, "centre_eV": -7.73, "lower_mark_eV": -8.8, "upper_mark_eV": -4.5}, "Sn 5p": {"electrons_per_atom": 4.2, "centre_eV": -2.35, "lower_mark_eV": -4.5, "upper_mark_eV": -0.8}}, "states_at_the_fermi_level_per_eV_per_atom": 0.099, "mean_states_per_eV_per_atom_in_ranges_from_the_fermi_level": {"−1.5 to 0 eV": 0.32, "−0.3 to 0 eV": 0.16, "0 to 0.3 eV": 0.062, "0 to 1.5 eV": 0.32}, "shares_at_the_fermi_level_percent": {"Sn 5p": 59, "Ba 5d": 20, "Sn 5s": 2, "the rest": 19}, "states_at_the_fermi_level_per_eV_per_atom_of_its_element": {"Ba 5d": 0.15, "Sn 5s": 0.005, "Sn 5p": 0.16}}, "structure": {"cell": {"a": 4.895, "c": 9.361}, "sites": [["Ba", "1a", 0, 0, 0], ["Mg", "4i", 0, 0.5, 0.3212], ["Sn", "1b", 0, 0, 0.5], ["Sn", "2h", 0.5, 0.5, 0.1541]], "relaxed_in": "r²SCAN", "starting_structure": "a calculated one from the Alexandria database"}, "ground_state": {"method": "r²SCAN", "program": "our DFT code", "energy_above_hull_meV_per_atom": 0, "magnetic_order": "none"}, "notes_on_the_results": {"notes": ["Within 1.5 eV of the Fermi level the density of states, per eV and atom and averaged over about 0.1 eV, is highest (0.63) at +1.05 eV. Within 1.5 eV of the Fermi level it is lowest (0.059) at +0.15 eV."]}, "run_times": {"this_property": ["Our DFT code, r²SCAN single point with density of states, 2 runs (8 atoms, 196 k-points, 1,372-point k-mesh for the density of states): 11 to 13 s each on 16 vCPUs (AMD EPYC).", "Of these, the runs added for the analysis of the shells (methods run: r²SCAN) used 2.9 vCPU-minutes.", "Of these, the runs added for the analysis of the Fermi level (methods run: r²SCAN) used 3.5 vCPU-minutes.", "A calculation may also rest on runs that weren't added for it."]}}